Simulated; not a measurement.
{"formula": "RbSn3Cl7", "space_group": "C2/m", "property": "relaxed structure and formation energy", "method": {"name": "r²SCAN+rVV10", "program": "dft"}, "notes": ["A learned potential took the relaxation's first steps, and DFT finished it. No distortion of lower symmetry was looked for, except any that an order of spins or orbitals brings, so the crystal may be unstable against one.", "The values with spin–orbit coupling rest on a further run, with no atom moved. All the others leave it out.", "The hull is built from a list of measured and predicted phases of these elements, in the same method. Most of those were relaxed by a learned potential and then loosely by DFT, which in a few left the potential's cell as it was.", "A label such as Sn1 counts that element's sites, in the structure's order.", "The formation energy is relative to bcc Rb, grey Sn and Cl₂ molecules.", "Our list of phases has no other structure of this formula, so none was compared.", "The gap of a halide in r²SCAN+rVV10 is typically 25 to 35% too narrow, by our tests."], "values": {"formation_energy_eV_per_atom": -1.366, "energy_above_hull_meV_per_atom": 79, "cohesive_energy_eV_per_atom": 3.22, "band_gap_eV": 2.58, "gap_is_direct": false, "least_direct_gap_eV": 2.85, "density_g_per_cm3": 3.69, "volume_Å3_per_atom": 28.24, "magnetic_order": "none", "formation_energy_with_spin_orbit_eV_per_atom": -1.357, "band_gap_with_spin_orbit_eV": 2.53, "least_direct_gap_with_spin_orbit_eV": 2.79, "dimensions_of_bonding": 3, "is_polar": false, "nearest_neighbours_Å": {"Sn–Cl": 2.8, "Rb–Cl": 3.21}, "neighbours": {"Rb": "8 Cl (2 at 3.21, 2 at 3.49 and 4 at 3.61 Å) [4 more Cl at 4.18 Å]", "Sn1": "6 Cl (2 at 2.80 and 4 at 2.84 Å) [SnCl₆ octahedron, angles 83 to 97°]", "Sn2": "7 Cl at 2.81 to 3.05 Å [SnCl₇ pentagonal bipyramid]", "Cl1": "2 Sn at 2.81 Å (180° apart) and 2 Rb at 3.49 Å", "Cl2": "3 Sn (1 at 2.80 and 2 at 2.91 Å) and 1 Rb at 3.21 Å", "Cl3": "3 Sn (1 at 2.84, 1 at 2.87 and 1 at 3.05 Å) and 1 Rb at 3.61 Å"}, "lowest_mixture_of_other_formulas": [{"formula": "RbSn2Cl5", "space_group": "I4/mcm", "share_of_atoms": 0.727, "formation_energy_eV_per_atom": -1.53, "structure_is_by_analogy": true}, {"formula": "SnCl2", "space_group": "Pnma", "share_of_atoms": 0.273, "formation_energy_eV_per_atom": -1.218, "structure_is_from": "the Materials Project"}], "energy_above_that_mixture_meV_per_atom": 79}, "structure": {"cell": {"a": 8.908, "b": 10.406, "c": 6.981, "beta": 106.25}, "sites": [["Rb", "2a", 0, 0, 0], ["Sn", "2b", 0, 0.5, 0], ["Sn", "4h", 0, 0.2703, 0.5], ["Cl", "2c", 0, 0, 0.5], ["Cl", "4i", 0.3464, 0, 0.2988], ["Cl", "8j", 0.18, 0.2955, 0.2201]], "relaxed_in": "r²SCAN+rVV10", "before_relaxation": {"source": "a calculated one from the Alexandria database", "space_group": "C2/m", "cell": {"a": 9.43, "b": 10.474, "c": 7.352, "beta": 111.04}, "sites": [["Rb", "2a", 0, 0, 0], ["Sn", "2b", 0, 0.5, 0], ["Sn", "4h", 0, 0.2702, 0.5], ["Cl", "2c", 0, 0, 0.5], ["Cl", "4i", 0.3554, 0, 0.2753], ["Cl", "8j", 0.1678, 0.2919, 0.2364]]}}, "notes_on_the_results": {"notes": ["Through its 6 Cl, Sn1 shares edges with 4 Sn, and corners with 4 Sn (Sn–Cl–Sn 143°). Through its 7 Cl, Sn2 shares edges with 5 Sn, and corners with 3 Sn. That count leaves out Rb.", "No moments survive from a start with parallel spins.", "The band gap is indirect, from a point near k = (0, 0.88, 0) to a point near k = (0.01, 0.43, 0.48). The least direct gap lies at the zone-boundary point k = (0.5, 0.5, 0). Here k is in the reciprocal axes of the conventional cell."], "on_the_method": {"known_error": "On compounds with a large volume per atom in our tests, it missed measured formation enthalpies by 0.06 eV per atom and volumes by 1.7% on average. Its competing phases and elements may have used any of our builds. Put on one zero, their energies agreed within 0.13 meV per atom in nine of ten, but about one magnetic run in fifty ended in another state."}}, "run_times": {"relaxation_and_ground_state": ["The learned potential PET-MAD, first guess at the structure, which DFT may not use (11 atoms): 14 s on 4 vCPUs (AMD EPYC).", "r²SCAN+rVV10 single point, 2 runs (11 atoms): 8 s (24 k-points) and 21 s (36 k-points, spin-polarised) on 4 vCPUs (Intel Xeon).", "r²SCAN+rVV10 single point (11 atoms, 144 k-points): 10 s on 16 vCPUs (Intel Xeon).", "r²SCAN+rVV10 relaxation (11 atoms, 36 k-points, 6 steps): 13 s on 16 vCPUs (Intel Xeon).", "r²SCAN+rVV10 single point with band energies, 2 runs (11 atoms, 36 k-points): 8 s (bands at 45 k-points) and 10 s (bands at 73 k-points) on 16 vCPUs (Intel Xeon).", "r²SCAN+rVV10 single point with band energies (11 atoms, 36 k-points, bands at 30 k-points): 22 s on 4 vCPUs (Intel Xeon).", "r²SCAN+rVV10+SOC single point with band energies (11 atoms, 24 k-points, bands at 12 k-points): 11 s on 16 vCPUs (Intel Xeon).", "Together these used 18 vCPU-minutes."]}}